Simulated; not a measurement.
{"formula": "V3Ga", "space_group": "Pm-3n", "property": "relaxed structure and ground state", "method": {"name": "SCAN", "program": "VASP 6.6.1", "in_general": "The crystal is relaxed with density functional theory in VASP, a plane-wave PAW code, using SCAN, a meta-GGA functional, with spin. DFT starts from a learned potential's guess (PET-MAD or PET-OMat) where that lies near the starting structure, and from the starting structure too where the guess goes far. A few collinear magnetic orders are tried wherever a moment survives, and the relaxation keeps the starting symmetry unless such an order lowers it. All this is at 0 K, for perfectly ordered crystals, without zero-point energy, spin–orbit coupling, a Hubbard U or long-range dispersion forces. VASP gives the energies, forces and stresses, and our own optimiser moves the atoms and the cell, with the stress corrected for the finite cutoff."}, "structure": {"cell": {"a": 4.798}, "sites": [["V", "6c", 0.25, 0, 0.5], ["Ga", "2a", 0, 0, 0]], "relaxed_in": "SCAN", "starting_structure": "a calculated one from the Materials Project", "before_relaxation": {"space_group": "Pm-3n", "cell": {"a": 4.764}, "sites": [["V", "6c", 0.25, 0, 0.5], ["Ga", "2a", 0, 0, 0]]}}, "values": {"volume_Å3_per_atom": 13.81, "density_g_per_cm3": 6.69, "formation_energy_eV_per_atom": -0.267, "band_gap_eV": 0.0, "magnetic_order": "antiferromagnetic", "net_spin_moment_μB_per_formula_unit": 0.0, "largest_atomic_spin_moment_μB": 1.17}, "notes_on_the_results": {"notes": ["Relaxed V₃Ga: space group Pm-3n, 8 atoms in the primitive cell, 13.81 Å³ per atom, 6.69 g/cm³", "Neighbours: V has 10 V (2 at 2.40 and 8 at 2.94 Å) and 4 Ga at 2.68 Å. Ga has 12 V at 2.68 Å [icosahedron].", "Formation energy: −0.267 eV per atom, from bcc V (space group Im-3m, ferromagnetic in SCAN, unlike the real metal) and α-Ga (space group Cmce).", "Magnetism: antiferromagnetic, with no net moment. Spins are opposed in all of the V–V pairs at 2.40 Å and in half at 2.94 Å. The spins form alternating (111) layers, 1.4 Å apart. The moments within atomic spheres, whose radii are about 0.4 of each atom's shortest bond and so grow with it, are V ±1.17 μB.", "This is the lowest state found from ten collinear starts (one more did not converge). On the structure relaxed from parallel spins, rougher runs with fewer k-points give the states these energies in meV per V, by the share of V–V pairs that are opposed: 2/3 at 2.37 Å and 2/3 at 2.91 Å (0.6 to 1.0 μB on V), −7.7; parallel (0.4 μB on V), 0; this order (all at 2.37 Å and half at 2.91 Å), +7.1; all at 2.37 Å (0.5 μB on only 1/3 of the V), +10.0. With each relaxed and with the full k-points, this state lies 15.6 meV per V below parallel spins. The order that is lowest in the list ends 5.1 meV per V above this one. The list leaves out further states, from +10.7 up.", "This order strains the crystal by up to 0.7% and shifts atoms by up to 0.05 Å, which is averaged out in the structure above.", "Band gap (SCAN): none, so it is a metal. The density of states at the Fermi level, averaged over about 0.1 eV, is 0.82 per eV per atom."]}, "run_times": {"this_calculation": ["VASP, SCAN single point, 12 runs: from 5.0 min (8 atoms, 256 k-points, light settings) to 39 min (16 atoms, 128 k-points, spin-polarised, light settings) on 4 vCPUs, summing to 2.9 h.", "VASP, SCAN single point, 4 runs (spin-polarised): from 13 min (8 atoms, 500 k-points) to 50 min (16 atoms, 250 k-points) on 16 vCPUs, summing to 1.9 h.", "The learned potential PET-OMat, finite-difference Hessian to precondition DFT's relaxation, 4 runs: from 8 s to 9 s (both of those: 8 atoms) on 4 vCPUs, summing to 34 s.", "VASP, SCAN relaxation, 4 runs (spin-polarised): from 13 min (8 atoms, 256 k-points, 3 steps) to 3.6 h (16 atoms, 175 k-points, 6 steps) on 16 vCPUs, summing to 5.0 h.", "VASP, SCAN single point, with its SCF unconverged, 2 runs (8 atoms, 256 k-points, spin-polarised, light settings): 3.1 to 3.3 h each on 4 vCPUs (AMD EPYC).", "VASP, check of an input that wasn't run, unfinished: 3 s on 4 vCPUs (AMD EPYC).", "VASP, SCAN single point with band energies (8 atoms, 500 k-points, bands at 125 k-points, spin-polarised): 12 min on 16 vCPUs (AMD EPYC).", "Together these used 150 vCPU-hours."]}}